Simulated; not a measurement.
{"series": "on bare Co(0001): ZnEt₂ loses one Et after another, the first as it arrives from the gas", "what_changes": "the number of ligands already lost", "about": "These values are gathered from the members' own records, and the series may have further members that aren't given here. A pair of members is compared in the methods that have both. The methods disagree on it if two put it in opposite orders, each by more than any stated margin, and it's otherwise too close to tell if one is within that margin. Signs are counted likewise. A percentage is null where the mean size is within the margin. Agreement between methods doesn't show that they're right.", "quantities": [{"quantity": "the largest rise on the whole way from the reactants to the products, any desorption included, in eV", "methods_and_checks": [{"for": ["0"], "about": "Plane-wave PAW DFT on slabs in the DFT code, with no zero-point terms. A learned potential proposed the structures, r²SCAN+rVV10 converged them, and any other method is a single point on those. This sort of step missed our check against measurements. Against 10 barriers from the gas to the dissociation of H₂, CH₄ and NH₃ on elemental metals, derived from experiments, r²SCAN+rVV10 was off by 0.34 eV on average (55% of their mean size), and too low in 9. Of 24 differences over 0.3 eV between those cases, r²SCAN+rVV10 had the right sign in 24, and was off by 0.26 eV (35%) on average. Most of the references are for a rigid face, where ours relaxes. That of H₂ on Ru is on the way in from the gas, where ours is a later saddle. No precursor was checked. The methods' agreement is therefore also counted without them."}, {"for": ["1"], "about": "Plane-wave PAW DFT on slabs in the DFT code, with no zero-point terms. A learned potential proposed the structures, r²SCAN+rVV10 converged them, and any other method is a single point on those. This sort of step hasn't been checked against measurements. Where 17 of our saddles' energies from the gas were set against experiments, mostly for small molecules on silicon and metals, r²SCAN+rVV10 was off by 0.38 eV on average (70% of their mean size), and too low in 16. On the same structures the error was 0.30 eV (55%) in rev-vdW-DF2, 0.28 eV (51%) in RPBE. The methods' agreement is therefore also counted without them."}], "members": [{"member": "0", "note": "No saddle was found.", "r²SCAN+rVV10": 0.0}, {"member": "1", "r²SCAN+rVV10": 0.96, "rev-vdW-DF2": 0.87, "RPBE": 1.19}]}, {"quantity": "the reaction energy, in eV", "methods_and_checks": [{"for": ["0"], "about": "Plane-wave PAW DFT on slabs in the DFT code, with no zero-point terms. A learned potential proposed the structures, r²SCAN+rVV10 converged them, and any other method is a single point on those. This sort of step missed our check against measurements. Against 10 barriers from the gas to the dissociation of H₂, CH₄ and NH₃ on elemental metals, derived from experiments, r²SCAN+rVV10 was off by 0.34 eV on average (55% of their mean size), and too low in 9. Of 24 differences over 0.3 eV between those cases, r²SCAN+rVV10 had the right sign in 24, and was off by 0.26 eV (35%) on average. Most of the references are for a rigid face, where ours relaxes. That of H₂ on Ru is on the way in from the gas, where ours is a later saddle. No precursor was checked. The methods' agreement is therefore also counted without them."}, {"for": ["1"], "about": "Plane-wave PAW DFT on slabs in the DFT code, with no zero-point terms. A learned potential proposed the structures, r²SCAN+rVV10 converged them, and any other method is a single point on those. This sort of step hasn't been checked against measurements. Where 17 of our saddles' energies from the gas were set against experiments, mostly for small molecules on silicon and metals, r²SCAN+rVV10 was off by 0.38 eV on average (70% of their mean size), and too low in 16. On the same structures the error was 0.30 eV (55%) in rev-vdW-DF2, 0.28 eV (51%) in RPBE. The methods' agreement is therefore also counted without them."}], "members": [{"member": "0", "r²SCAN+rVV10": -2.31, "rev-vdW-DF2": -1.92, "RPBE": -0.56}, {"member": "1", "r²SCAN+rVV10": 0.12, "rev-vdW-DF2": 0.11, "RPBE": 0.69}], "agreement": {"margin": 0.03, "rev-vdW-DF2 against r²SCAN+rVV10": {"on_each_member's_sign": {"agree": 2, "disagree": 0}, "on_each_pair's_order": {"agree": 1, "disagree": 0}, "mean_difference": 0.19, "mean_absolute_difference_as_percent_of_the_mean_size": 16.5, "mean_absolute_difference_in_changes_between_members_as_percent_of_their_mean_size": 16.5}, "RPBE against r²SCAN+rVV10": {"on_each_member's_sign": {"agree": 2, "disagree": 0}, "on_each_pair's_order": {"agree": 1, "disagree": 0}, "mean_difference": 1.16, "mean_absolute_difference_as_percent_of_the_mean_size": 95.5, "mean_absolute_difference_in_changes_between_members_as_percent_of_their_mean_size": 48.6}}}]}